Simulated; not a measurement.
{"formula": "AlSiS3", "space_group": "P-31m", "property": "electric field gradients and quadrupole couplings", "method": {"name": "r²SCAN+rVV10", "program": "dft", "known_error": "In our tests on 74 crystals, 83 quadrupole couplings of various elements lay typically 10% from the measured ones, and within 25% four times in five, though small ones can be far off."}, "notes": ["The gradients are for atoms at rest. Vzz is the tensor's principal value of largest size. A coupling is the size of eQVzz/h, for the isotope's tabulated quadrupole moment Q (Stone, IAEA, INDC(NDS)-0833, 2021).", "The remaining notes are on the crystal's structure and ground state.", "The gap in r²SCAN+rVV10 is typically 20 to 30% too narrow, by our tests."], "values": {"sites": {"Al": {"Vzz_1e21_V_per_m2": -0.23, "asymmetry": 0.0, "Vzz_axis": "along c", "isotope": "27Al", "quadrupole_coupling_size_MHz": 0.822, "highest_NQR_line_MHz": 0.247}, "Si": {"Vzz_1e21_V_per_m2": -4.27, "asymmetry": 0.0}, "S": {"Vzz_1e21_V_per_m2": 9.57, "asymmetry": 0.33, "isotope": "33S", "quadrupole_coupling_size_MHz": 16.1, "highest_NQR_line_MHz": 8.17}}}, "structure": {"cell": {"a": 5.94, "c": 6.411}, "sites": [["Al", "2c", "1/3", "2/3", 0], ["Si", "2e", 0, 0, 0.1718], ["S", "6k", 0.3525, 0, 0.2398]], "relaxed_in": "r²SCAN+rVV10", "starting_structure": "a calculated one from the Alexandria database"}, "ground_state": {"method": "r²SCAN+rVV10", "program": "dft", "energy_above_hull_meV_per_atom": 47, "magnetic_order": "none"}, "notes_on_the_results": {"notes": ["By Löwdin's projections, Al's p orbital along the axis of Vzz holds 0.57 electrons, and the two across it 0.56 each on average. These counts move charge from anions to cations, so they compare only between sites with like neighbours, and to about 0.03 electron. In our tests an imbalance of under 0.2 electron followed the gradient poorly.", "The remaining notes are on the crystal's structure and ground state.", "An estimate puts this formula's other structure higher. It rests on a stored DFT result in the DFT code's r²SCAN, shifted by a fit to the scale of the DFT code's r²SCAN+rVV10. Only the shift depends on a structure that a learned potential relaxed."]}, "run_times": {"this_property": ["r²SCAN+rVV10 single point with electric field gradients (10 atoms, 294 k-points): 8 s on 4 vCPUs (AMD EPYC).", "r²SCAN+rVV10 single point (10 atoms, 294 k-points): 11 s on 4 vCPUs (AMD EPYC).", "Together these used 76 vCPU-seconds."]}}